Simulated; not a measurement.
{"title": "Selective deposition: the packing of a layer of BuCN [pentanenitrile] on bare Mo(110)", "series": [{"series": "Selective deposition: a layer of BuCN [pentanenitrile] on each surface", "what_changes": "the surface"}, {"series": "Selective deposition: a layer of each inhibitor on bare Mo(110)", "what_changes": "the inhibitor"}], "layer": "a layer of C₅H₈N from BuCN, held by N–Mo and C–Mo bonds", "equation": "BuCN → C₅H₈N* + ½ H₂", "notation": "A star marks what is bound to the surface.", "method": {"slab": "The slab was cut from the bulk crystal, with 4 atomic layers. The lowest 2 are held at the bulk's places. Its pattern was then repeated in a wider cell. For this record DFT relaxed all but the 44 held atoms of the slab's 88 (Mo₈₈), in a periodic cell of 12.96 by 13.34 Å at 117° (1.54 nm²) that is 27.5 Å high.", "dft": "Plane-wave PAW DFT, with a cutoff of 510 eV (around which the plane waves fade out), a 2×2 mesh of k-points shifted from Γ by 0.5 and 0.5 of a step, Gaussian smearing of 0.2 eV and a dipole correction. Each gas is one molecule in a box, at the same cutoff. Structures were converged on r²SCAN+rVV10's own forces, nearly always to 0.04 eV/Å, and to 0.1 unless a doubt says otherwise, by our optimiser, in which a learned potential only chooses the next point. Each energy is then a single point with a search for lower electronic states, magnetic ones included. The values in optB88-vdW, rev-vdW-DF2 and RPBE are such single points on r²SCAN+rVV10's structures, and not those methods' own minima or saddles. RPBE has no dispersion term, so can put a state that dispersion binds, as it does a large adsorbed molecule, far too high.", "form": "Its form is the product of a first reaction on the clean face: scission of one of its C–H bonds. Our rule on r²SCAN+rVV10's rates picked it as the likeliest to last, of the forms that were calculated. The hydrogen that it leaves on the face is taken to go as H₂, with no barrier calculated. The fragment may well go on to lose more, which this layer leaves out.", "search": "Molecules were added one at a time, from 501 starts in all, which the potential PET-MAD (PET-MAD-S 1.6, learned from r²SCAN without spin), with D3(BJ) added, relaxed and ranked. The molecules could change their sites, and evenly spaced starts were tried too. The best were also annealed from 450 K with a second learned potential. At each listed coverage DFT took a few steps from the best few of each search, and relaxed the lowest. A lower packing may exist.", "lower_forms": "In r²SCAN+rVV10, the search for a precursor's reactions on this layer found the cell with 4 molecules 0.16 eV lower. DFT relaxed each such form, in which molecules or protons have moved. The energies below are the lowest forms', but the structures, their other properties and the run times are the first search's. RPBE wasn't run on all those forms, so some energies lack it."}, "known_errors": ["This method's transition states missed our check against measurements: r²SCAN+rVV10 put 18 of 19, mostly of small molecules on silicon and metals, lower against the gas than experiments do, and was off by 0.38 eV on average (76% of their mean size, or 3.7 decades in a rate at 250 °C), and rev-vdW-DF2 by 0.30 eV (59%). A second check judged r²SCAN+rVV10's mean errors by pass marks that we fixed beforehand. Its measurements are mostly of small molecules, and its desorptions mostly of weakly bound ones, near 200 K. The 55 free-energy barriers to desorption from metals were 22% off, mostly too high, which passes, but is no better than guessing one value for all (rev-vdW-DF2 was 30% off, mostly too low, and misses). Without Au and Ag r²SCAN+rVV10's error is 32%, which would miss. The 31 on bare oxides and graphite were 18% off, which passes (rev-vdW-DF2 was 29% off, and misses). The 20 prefactors of desorption were 1.5 decades off, mostly too high, which only just passes, but is no better than guessing one value for all. The 16 free-energy barriers to a first reaction on metals were 26% off, mostly too low, which misses (rev-vdW-DF2 was 26% off, mostly too low, and misses). The 14 free-energy barriers to a layer's decomposition on metals were 51% off, mostly too high, which misses, and is no better than guessing one value for all (rev-vdW-DF2 was 50% off, and misses). The worst was four times too high, in a perfect layer that left its fragments no free site, and 3 more layers gave no value. The 10 chances that a precursor reacts at a collision were 4.2 decades off, too high in 8, which misses, and is no better than guessing one value for all (rev-vdW-DF2 was 4.0 decades off, too high in 8, and misses). About half of those references are our estimates from the dose that saturates a face, whereas the calculation is for its best site. The 12 chances that H₂ or CH₄ reacts at a collision with a metal were 1.6 decades off, too high in 12, which passes (rev-vdW-DF2 was 1.0 decades off, too high in 10, and passes). The 43 full layers' densities were 27% off, which misses. On metals the outcome was right for 42 of 43 molecules that react on heating, and 18 of 27 that leave whole, which misses. Another 5 of its slowest cases hadn't ended. No rate was checked for a precursor of Mo, Ru or Hf, on a native oxide, or for any precursor on a layer.", "Of 30 random early layers that were searched again, twice as hard and from another seed, 28 (nine on conductors) were compared in r²SCAN+rVV10, as the other two had since been given another form. The full layer's count changed in 10 (36%), by one molecule in seven and by two in three, so its density is rough. At the same coverage the mean energy of adding moved by 0.05 eV on average (4% of its mean size), either way. The first molecule's moved by over 0.1 eV in five, and by 0.69 eV (32%) at most.", "Every molecule takes one form, that of the first on the clean face, and counts only if it lies about as close to the face as that. Later reactions, such as further bonds to the face or cross-links, are left out, as are the barriers to adding each molecule. The cell holds a whole number of molecules, so the density comes in steps of 0.65 per nm². A real layer has disorder and gaps that so small a cell can't show.", "Energies are electronic ones, extrapolated to no smearing, with no zero-point, thermal or entropy terms and no spin–orbit coupling. They hold for this slab and coverage, and the slab's size wasn't varied for this case.", "These are calculated steps on ideal slabs, and no forecast of whether or where a film grows, even where the methods agree. A rule that we built on such steps called 22 of 50 published cases of selective deposition rightly (44%), where always saying “no selectivity” gets 25."], "coverages": {"about": "An energy of adding is the equation's, for each molecule that was added since the row before, and is negative where that is favourable. Heights are those of each molecule's top atom above the clean face's four highest heavy atoms. The hidden share and the widest opening (a circle's diameter) are of the molecules' van der Waals spheres, seen from straight above. The spacing is the mean distance to the nearest molecule's foot. Charges are Bader's, for each molecule's largest fragment. All but the energies are r²SCAN+rVV10's.", "in_order": [{"molecules": 0, "per_nm2": 0.0, "dipole_e_Å": 0.1, "work_function_eV": 4.76}, {"molecules": 1, "per_nm2": 0.7, "energy_of_adding_eV": {"r²SCAN+rVV10": -3.58, "rev-vdW-DF2": -3.32, "optB88-vdW": -3.14, "RPBE": -1.52}, "bonds_to_the_face": {"C–Mo": {"for_each_molecule": 5.0, "mean_Å": 2.33}, "N–Mo": {"for_each_molecule": 3.0, "mean_Å": 2.11}}, "heights_Å": [4.0], "spacing_Å": 13.0, "hidden_share": 0.22, "widest_opening_Å": 8.3, "charge_e": -1.8, "dipole_e_Å": 0.53, "work_function_eV": 4.25}, {"molecules": 2, "per_nm2": 1.3, "bonds_to_the_face": {"C–Mo": {"for_each_molecule": 5.0, "mean_Å": 2.33}, "N–Mo": {"for_each_molecule": 3.0, "mean_Å": 2.11}}, "heights_Å": [4.0, 4.0], "spacing_Å": 6.3, "hidden_share": 0.44, "widest_opening_Å": 6.2, "charge_e": -1.84, "dipole_e_Å": 0.88, "work_function_eV": 3.83}, {"molecules": 3, "per_nm2": 2.0, "bonds_to_the_face": {"C–Mo": {"for_each_molecule": 5.3, "mean_Å": 2.35}, "N–Mo": {"for_each_molecule": 3.0, "mean_Å": 2.11}}, "heights_Å": [4.0, 4.1, 4.1], "spacing_Å": 5.5, "hidden_share": 0.65, "widest_opening_Å": 3.1, "charge_e": -1.86, "dipole_e_Å": 1.2, "work_function_eV": 3.43}, {"molecules": 4, "per_nm2": 2.6, "is": "the full layer", "bonds_to_the_face": {"C–Mo": {"for_each_molecule": 5.0, "mean_Å": 2.35}, "N–Mo": {"for_each_molecule": 3.0, "mean_Å": 2.09}}, "heights_Å": [4.0, 4.2, 4.2, 4.3], "spacing_Å": 4.9, "hidden_share": 0.82, "widest_opening_Å": 2.3, "charge_e": -1.84, "dipole_e_Å": 1.23, "work_function_eV": 3.39}, {"molecules": 5, "per_nm2": 3.3, "is": "one more than the full layer", "energy_of_adding": "In r²SCAN+rVV10 it's -0.37 eV between the first search's packings, and -0.21 between the lowest forms found. What lowered one of the two cells may lower the other too, so it probably lies between those.", "bonds_to_the_face": {"C–Mo": {"for_each_molecule": 4.4, "mean_Å": 2.35}, "N–Mo": {"for_each_molecule": 3.0, "mean_Å": 2.1}}, "heights_Å": [4.0, 4.1, 4.2, 4.3, 7.3], "spacing_Å": 4.2, "hidden_share": 0.9, "widest_opening_Å": 1.3, "charge_e": -1.68, "dipole_e_Å": 1.31, "cell's_moment_muB": 0.9, "work_function_eV": 3.29}]}, "full_layer": {"criterion": "By our own criterion the layer is full once further molecules would each gain over 2.0 eV less than the first, on average. That is, roughly and within bounds of our own, how much more weakly a molecule could bind and still be taken up and stay at 200 °C.", "molecules": 4, "per_nm2": 2.6, "count_by_each_method_among_the_listed_coverages": {"r²SCAN+rVV10": 4, "rev-vdW-DF2": 4, "optB88-vdW": 4}}, "values": [{"quantity": "the energy of adding the first molecule", "eV": {"r²SCAN+rVV10": -3.58, "rev-vdW-DF2": -3.32, "optB88-vdW": -3.14, "RPBE": -1.52}, "agreement": "The slab's 3 methods with dispersion agree on the sign, and span 0.44 eV, or 12% of r²SCAN+rVV10's value. RPBE, without dispersion, has the same sign as r²SCAN+rVV10."}, {"quantity": "the mean energy of adding a molecule, up to the full layer", "eV": {"r²SCAN+rVV10": -3.13, "rev-vdW-DF2": -2.85, "optB88-vdW": -2.7}, "agreement": "The slab's 3 methods with dispersion agree on the sign, and span 0.43 eV, or 14% of r²SCAN+rVV10's value."}], "notes": ["On a 3×3 mesh of k-points, r²SCAN+rVV10 moves the first molecule's energy by -0.02 eV (0%).", "On a 3×3 mesh of k-points, r²SCAN+rVV10 moves the full layer's mean energy by +0.00 eV (0%)."], "structure": {"about": "The full layer as r²SCAN+rVV10 relaxed it, in Å, without the hydrogens on carbon. The vacuum lies along +z.", "cell_in_the_plane": [[12.96, 0.0], [-6.1, 11.86]], "molecules": ["C 5.43 9.46 15.40; C 4.16 9.91 14.69; C 2.95 9.63 15.59; C 2.65 8.14 15.64; C 2.62 7.62 14.22; N 1.79 6.57 13.90", "C 1.24 13.62 15.32; C -0.14 14.00 14.77; C -1.23 13.59 15.78; C -1.60 12.13 15.67; C -1.79 11.80 14.21; N -2.67 10.83 13.85", "C -1.30 4.32 15.20; C -0.96 2.92 14.71; C -0.10 2.24 15.81; C 1.41 2.51 15.65; C 1.75 2.12 14.21; N 1.06 1.01 13.82", "C 10.86 7.84 15.28; C 9.43 8.05 14.77; C 8.44 7.57 15.85; C 8.05 6.11 15.70; C 7.76 5.88 14.24; N 6.85 4.94 13.87"], "atoms_of_the_face_that_they_are_bonded_to": "Mo 6.13 6.48 12.63; Mo 4.24 11.29 12.67; Mo 3.83 8.67 12.74; Mo 3.41 5.96 12.67; Mo 8.06 1.65 12.64; Mo 1.12 8.15 12.58; Mo 0.73 5.41 12.61; Mo 5.65 3.73 12.74; Mo 5.41 1.12 12.74; Mo -1.09 10.29 12.58; Mo -1.52 7.57 12.59; Mo -1.87 4.88 12.54; Mo 3.02 3.26 12.68; Mo 2.73 0.59 12.66; Mo -3.84 9.63 12.70; Mo 8.80 7.03 12.76; Mo 8.41 4.34 12.59; Mo 0.29 2.77 12.69; Mo -0.05 -0.07 12.61; Mo 10.66 2.12 12.65"}, "run_times": ["search for a layer's packing with the learned potential PET-MAD and D3(BJ), 5 runs (102 to 158 atoms): 292 to 477 s each on 32 vCPUs (Intel Xeon).", "r²SCAN+rVV10 relaxation, with the learned potential PET-MAD choosing the steps, 3 runs (88 to 130 atoms): 139 to 358 s each on 16 vCPUs (AMD EPYC, Intel Xeon).", "r²SCAN+rVV10 single point, with a search for lower electronic states, 8 runs (88 to 158 atoms): 885 to 3,643 s each on 16 vCPUs (AMD EPYC, Intel Xeon).", "anneals by molecular dynamics, and relaxations with a learned potential, and not DFT, 5 runs (102 to 158 atoms): 119 to 187 s each on one shared H100.", "r²SCAN+rVV10 start of a relaxation, with the learned potential PET-MAD choosing the steps, 25 runs (102 to 158 atoms): 165 to 1,703 s each on 16 vCPUs (AMD EPYC, Intel Xeon).", "r²SCAN+rVV10 relaxation, with the learned potential PET-MAD choosing the steps (158 atoms): 958 s on 32 vCPUs (Intel Xeon).", "r²SCAN+rVV10 single point, with a search for lower electronic states, 4 runs (88 to 158 atoms): 660 to 1,870 s each on 32 vCPUs (AMD EPYC, Intel Xeon).", "r²SCAN+rVV10 relaxation of a molecule in the DFT code, with the learned potential PET-MAD choosing the steps, 2 runs (2 to 15 atoms): 13 to 68 s each on 8 vCPUs (AMD EPYC, Intel Xeon).", "r²SCAN+rVV10 single point of a molecule in the DFT code, with a search for lower electronic states, 2 runs (2 to 15 atoms): 14 to 76 s each on 8 vCPUs (AMD EPYC, Intel Xeon).", "search for a layer's weakest molecule with the learned potential PET-MAD and D3(BJ) (144 atoms): 31 s on 16 vCPUs (AMD EPYC).", "rev-vdW-DF2 single point, with a search for lower electronic states, 6 runs (88 to 144 atoms): 476 to 553 s each on 16 vCPUs (AMD EPYC).", "optB88-vdW single point, with a search for lower electronic states, 6 runs (88 to 144 atoms): 492 to 627 s each on 16 vCPUs (AMD EPYC).", "RPBE single point, with a search for lower electronic states, 6 runs (88 to 144 atoms): 494 to 984 s each on 16 vCPUs (AMD EPYC).", "rev-vdW-DF2 single point, with a search for lower electronic states (158 atoms): 886 s on 32 vCPUs (Intel Xeon).", "optB88-vdW single point, with a search for lower electronic states (158 atoms): 753 s on 32 vCPUs (Intel Xeon).", "RPBE single point, with a search for lower electronic states (158 atoms): 1,260 s on 32 vCPUs (Intel Xeon).", "rev-vdW-DF2 single point of a molecule in the DFT code, with a search for lower electronic states, 2 runs (2 to 15 atoms): 14 to 26 s each on 8 vCPUs (AMD EPYC).", "optB88-vdW single point of a molecule in the DFT code, with a search for lower electronic states, 2 runs (2 to 15 atoms): 14 to 26 s each on 8 vCPUs (AMD EPYC).", "RPBE single point of a molecule in the DFT code, with a search for lower electronic states, 2 runs (2 to 15 atoms): 7 to 15 s each on 8 vCPUs (AMD EPYC)."]}